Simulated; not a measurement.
{"formula": "LaAu2Ga2", "space_group": "I4/mmm", "property": "optical response and colour of a metal", "method": {"name": "r²SCAN", "program": "dft", "known_error": "In our tests on 21 metals, its reflectance near 633 nm missed the measured one by 4 percentage points in the median, but by 19 to 28 in copper, TiN and AuAl₂, and in an earlier test by 38 in VN."}, "notes": ["The spectrum is that of independent particles, without local fields or spin–orbit coupling. The free electrons' damping isn't calculated, but taken as 0.1 eV. The transitions between bands are smeared by 0.1 eV, and their lifetimes, which would smooth peaks and dips, are left out.", "A reflectance is a flat surface's at normal incidence, and the colour is that of its mirror reflection in daylight. They and ε are means over polarisations. The film is free-standing and has that mean ε, and the sunlight is AM1.5G. The sphere is far smaller than the wavelength, and a value for a range is a mean over photon energy. The dip is the lowest clear local minimum from 390 to 750 nm, and its place is only rough.", "r²SCAN puts the filled d bands of Au too high, so any transitions from them begin too low, in a true metal by some tenths of an eV. r²SCAN misplaces the f levels of La, so the transitions from or to them are unreliable.", "The lowest plasmon is taken as the first energy at which ε₁ rises through zero with an ε₂ under 2, or under 5 if that zero is sharp. The strongest peak of energy loss can lie far higher. Over 8 eV ε₁ often grazes zero, so the plasmon can be many eV wide, and another zero could have counted. Its energy hasn't been tested against measurement."], "caution": "The crystal's structure or ground state is in some doubt; see the notes after the results.", "structure": {"cell": {"a": 4.534, "c": 10.161}, "sites": [["La", "2a", 0, 0, 0], ["Au", "4d", 0, 0.5, 0.25], ["Ga", "4e", 0, 0, 0.3781]], "relaxed_in": "r²SCAN", "starting_structure": "a calculated one from the Alexandria database"}, "values": {"unscreened_plasma_energy_of_free_electrons_eV": 5.6, "least_unscreened_plasma_energy_over_polarisations_eV": 5.28, "polarisation_of_plasmon_and_onset": "along c", "lowest_plasmon_eV": 12.19, "interband_onset_eV": null, "reflectance_percent": {"450 nm": 44, "550 nm": 58, "633 nm": 59, "650 nm": 60}, "permittivity_at_633_nm": {"ε1": -3.5, "ε2": 15}, "dip_in_reflectance": {"wavelength_nm": 410, "reflectance_percent": 33}, "interband_ε2": {"0.5 eV": 45, "0.75 eV": 33, "1 eV": 32, "1.25 eV": 22, "1.5 eV": 16, "2 eV": 15, "3 eV": 6.8, "5 eV": 8.7}, "plasmonic_quality_−ε1/ε2_at_633_nm": 0.23, "colour_CIELAB": {"L*": 80, "a*": -5, "b*": 12, "C*": 13}, "sunlight_absorbed_by_an_opaque_piece_percent": 36, "daylight_through_a_10_nm_film_percent": 30, "width_of_hyperbolic_range_eV": 0.0, "absorption_of_a_small_sphere_in_water_um2_per_um3": {"400 to 700 nm": 26, "700 to 1350 nm": 5.2}, "mean_interband_ε2_from_800_to_2500_nm": 28}, "ground_state": {"method": "r²SCAN", "program": "dft", "energy_above_hull_meV_per_atom": 34, "magnetic_order": "none"}, "notes_on_the_results": {"notes": ["The free electrons' plasma energy is 5.60 eV (5.3 across c and 6.2 along c). The plasmon is given for light polarised along c, where the crystal conducts best. That polarisation's ε₁ first rises through zero at 3.09 eV, but with an ε₂ of 6.8 that is too damped to count as a plasmon. The lowest zero that is sharp, or has little loss, is the plasmon at 12.19 eV.", "Up to 8 eV, the mean ε₂ of the transitions between bands has a local peak of 11 at 3.9 eV. For light polarised along c, the ε₂ of the transitions between bands is already over 1 at 0.3 eV, the lowest energy that is looked at, so no onset is given. A clear window, in which it stays under 1 just above the plasmon, is looked for only where the plasmon lies under 5 eV.", "At 633 nm, by axis, ε is −1.3 + 20i across c and −7.9 + 6.4i along c. Depending on the polarisation, it reflects 55% across c and 68% along c, a contrast of 13 points.", "Between 0.5 and 5 eV, a small sphere of it in water absorbs with its most prominent peak at 2.80 eV, where its cross-section for each volume is 40 μm² per μm³ and ε is −2.2 + 6.9i for the polarisation that absorbs most. By 5 eV that cross-section has risen further, to 55. The sphere's plasmon needs ε₁ near −3.5 and a small ε₂.", "From 3.88 eV to 5.95 eV, ε₁ is negative for one polarisation and positive for another, and that is the widest of several such stretches. But to count as hyperbolic it has to be larger in size than ε₂ in both, and no such range is 0.05 eV wide. Within that stretch it comes nearest at 4.88 eV, where ε is −2.4 + 9.6i across c and 1.9 + 7.5i along c.", "The remaining notes are on the crystal's structure and ground state.", "The crystal lies 34 meV per atom above another structure of this formula, one from Alexandria in space group P4/nmm."]}, "run_times": {"this_property": ["r²SCAN single point with independent-particle optics (5 atoms, 600 k-points, 82 bands, k·p interpolation between the k-points): 79 s on 4 vCPUs (Intel Xeon)."]}}